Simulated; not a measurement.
{"formula": "SrZnOS", "space_group": "Pbca", "property": "orbital make-up of the electronic states", "method": {"name": "r²SCAN, with Löwdin's projections of the states", "program": "our DFT code", "known_error": "In our tests on 61 crystals, our DFT code and VASP agreed within 0.05 eV on a centre and 1 point on a share nine times in ten, but another choice of orbitals often changes a share by 10 to 60% of itself, and typically moves a centre by 0.1 eV, or by 0.3 for an early metal's d and 0.7 for a metal's p."}, "notes": ["Our DFT code projects the states on free atoms' orbitals, made orthogonal by Löwdin's method, and our own script averages over energy, so counts and shares are approximate.", "A shell's centre is the mean energy of the middle 80% of its filled states, over all its element's atoms, and its marks are the means around their 10% and 90% points. Its count includes its share of the bonds, so a formally empty shell has one too.", "What a shell has below the lowest energy that is counted, as in the 2s bands of N, O and F, is left out, so its count can be short.", "In our tests against measurement (in arXiv:1505.05245 and arXiv:2007.11150), r²SCAN put the d states of Zn and Cd 1.6 to 3.2 eV too high.", "Energies are from the valence-band top, and states are counted down to −12 eV, or −17 for Zn 3d. A shell may have gaps between its marks, so its centre is a mean and needn't be a level. Weight in a distant band can pull a mark far out, and the centre too.", "The shares of the highest filled and the lowest empty state are means over any states that are degenerate with them. Those within 0.3 eV can differ, since a flatter band nearby can outweigh that state.", "The empty d shell of Sr is projected on for the shares, and not for the counts.", "The d shell of Sr is wide enough to take in part of the neighbours' states, so its weight in the filled states can be too high.", "The remaining notes are on the crystal's structure and ground state.", "The gap in r²SCAN is typically 20 to 30% too narrow, by our tests."], "caution": "Some of these results are doubtful; see the notes after them.", "structure": {"cell": {"a": 5.968, "b": 7.808, "c": 13.395}, "sites": [["Sr", "8c", 0.2485, 0.1248, 0.098], ["Zn", "8c", 0.1747, 0.6248, 0.8169], ["O", "8c", 0.1548, 0.1249, 0.6954], ["S", "8c", 0.2493, 0.1254, 0.4169]], "relaxed_in": "r²SCAN", "starting_structure": "a calculated one from the Open Quantum Materials Database"}, "values": {"filled_shells": {"Zn 3d": {"electrons_per_atom": 9.9, "centre_eV": -5.18, "lower_mark_eV": -5.7, "upper_mark_eV": -3.6}, "O 2p": {"electrons_per_atom": 5.4, "centre_eV": -1.94, "lower_mark_eV": -5.0, "upper_mark_eV": -0.6}, "S 3p": {"electrons_per_atom": 5.3, "centre_eV": -1.55, "lower_mark_eV": -3.9, "upper_mark_eV": -0.5}}, "shares_within_0.3_eV_of_the_valence_band_top_percent": {"S 3p": 56, "O 2p": 31, "Zn 3d": 9, "Sr 4d": 2, "the rest": 2}, "shares_within_0.3_eV_of_the_conduction_band_bottom_percent": {"S 3p": 5, "Sr 4d": 4, "O 2p": 3, "the rest": 88}, "shares_of_the_highest_filled_state_percent": {"S 3p": 69, "O 2p": 21, "Zn 3d": 7, "the rest": 2}, "shares_of_the_lowest_empty_state_percent": {"Sr 4d": 3, "S 3p": 2, "O 2p": 2, "the rest": 92}}, "ground_state": {"method": "r²SCAN", "program": "our DFT code", "energy_above_hull_meV_per_atom": 9, "magnetic_order": "none"}, "notes_on_the_results": {"notes": ["The rest of the states lies in shells that aren't named, such as most elements' outer s, or in no orbital, as between the atoms. At the conduction-band bottom it is so large that the named shells are a poor description. Most metals' empty p shells aren't projected on, so their neighbours' counts and shares take in part of that weight.", "The remaining notes are on the crystal's structure and ground state.", "The crystal lies 9 meV per atom above another structure of this formula, one from OQMD in space group P6_3mc."]}, "run_times": {"this_property": ["Our DFT code, r²SCAN single point with density of states, 2 runs (32 atoms, 60 k-points, 350-point k-mesh for the density of states): 2.2 to 2.4 min each on 16 vCPUs (Intel Xeon).", "Of these, the runs added for the analysis of the shells (methods run: r²SCAN) used 39 vCPU-minutes.", "Of these, the runs added for the analysis of the band edges (methods run: r²SCAN) used 36 vCPU-minutes.", "A calculation may also rest on runs that weren't added for it."]}}